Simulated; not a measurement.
{"material": "Mo(110) on Al-ended V₂AlC(0001) (211 MAX structure)", "family": "metal films on ceramics with which they would react", "design": {"metal": "Mo(110)", "substrate": "V2AlC(0001):Al"}, "interface": "Mo(110) on Al-ended V₂AlC(0001) (211 MAX structure)", "metal_structure": "bcc", "model": "A clean film on a clean face, at 0 K. It is strained to a common cell with at least six of its atoms to a layer, and never to a smaller one or a multiple of that, even where the two lattices match, so it usually meets the face at many different sites. The work of adhesion is the work to part them, or twice the metal's surface energy if that is less. The contact angle follows from it by the Young–Dupré equation.", "method": "r²SCAN+rVV10 with PAW at 450 eV, in the DFT code. The learned potential PET-MAD searched for the face's reconstruction and the film's placing, and DFT relaxed the lowest that it found, with the ceramic's lower half held and the film's outer layers rigid. There is no dipole correction. Each material's crystal and surface energy, and an insulator's band edges, were calculated once beforehand, and aren't among this design's timed runs.", "check_against_measurements": {"summary": "This method failed its check. On 45 pairs that would react, changes in the work of adhesion were 1.3 J/m² from those of liquid drops, mostly read at second hand, where 0.45 was allowed and predicting none gives 0.94. Under half of the large changes had the right sign. The drops' works were divided by 0.78, for temperature. A real drop lies on the products of its reaction, while this film lies on the unreacted crystal. The angle was not scored, and the height and any barrier are unchecked.", "properties": {}}, "known_limit": "The work to part is the strained film's, while the metal's surface energy is the unstrained one. The contact angle, the cap on the work of adhesion and any interface energy therefore mix the two, and may be biased where the strain changes the film's area by over 5%, as it does in this cell. The size of that bias wasn't calculated.", "warnings": ["This face's ending names its highest atoms, or an ionic crystal's highest cation, which needn't make up its whole outer plane."], "work_of_adhesion_J_per_m2": 4.7, "work_to_part_J_per_m2": 4.7, "work_to_part_before_sides_relax_J_per_m2": 4.81, "work_to_part_by_PET_MAD_J_per_m2": 4.21, "given_back_as_sides_relax_J_per_m2": {"film": 0.06, "ceramic": 0.05}, "contact_angle_degrees": 67, "metal_surface_energy_J_per_m2": 3.37, "ceramic_surface_energy_mean_of_both_faces_J_per_m2": 2.72, "first_layer_above_highest_ceramic_atom_angstrom": 2.22, "first_layer_to_nearest_ceramic_atom": {"Mo–Al": {"least_angstrom": 2.65, "mean_angstrom": 2.7, "film_atoms": 12, "film_atoms_near_the_least": 12, "near_means_within_angstrom": 0.35}, "Mo–V": {"least_angstrom": 4.42, "mean_angstrom": 4.52, "film_atoms": 12, "film_atoms_near_the_least": 12, "near_means_within_angstrom": 0.35}, "Mo–C": {"least_angstrom": 5.63, "mean_angstrom": 5.68, "film_atoms": 12, "film_atoms_near_the_least": 12, "near_means_within_angstrom": 0.35}}, "in_the_top_angstrom_of_a_cell_of_the_bare_face": "1 Al", "area_angstrom2": 79.0, "film_principal_strains": [-0.0135, -0.0447], "angle_as_laid_between_film_shortest_in_plane_bond_and_face_shortest_repeat_degrees": 0.0, "k_mesh": [5, 2, 1], "crystals": ["V₂AlC is indexed in P63/mmc, with a = 2.880 Å, c = 13.098 Å, as DFT relaxed it. It started from the Materials Project's entry mp-1025497, which PET-MAD relaxed first."], "structure_relaxed_by_PET_MAD": {"cell_angstrom": [[4.32, 2.494, 0.0], [-10.08, 12.471, 0.0], [0.0, 0.0, 31.046]], "elements": ["Al", "Al", "Al", "Al", "Al", "Al", "Al", "Al", "Al", "Al", "Al", "V", "V", "V", "V", "V", "V", "V", "V", "V", "V", "V", "C", "C", "C", "C", "C", "C", "C", "C", "C", "C", "C", "V", "V", "V", "V", "V", "V", "V", "V", "V", "V", "V", "Al", "Al", "Al", "Al", "Al", "Al", "Al", "Al", "Al", "Al", "Al", "V", "V", "V", "V", "V", "V", "V", "V", "V", "V", "V", "C", "C", "C", "C", "C", "C", "C", "C", "C", "C", "C", "V", "V", "V", "V", "V", "V", "V", "V", "V", "V", "V", "Mo", "Mo", "Mo", "Mo", "Mo", "Mo", "Mo", "Mo", "Mo", "Mo", "Mo", "Mo", "Mo", "Mo", "Mo", "Mo", "Mo", "Mo", "Mo", "Mo", "Mo", "Mo", "Mo", "Mo", "Mo", "Mo", "Mo", "Mo", "Mo", "Mo", "Mo", "Mo", "Mo", "Mo", "Mo", "Mo", "Mo", "Mo", "Mo", "Mo", "Mo", "Mo", "Mo", "Mo", "Mo", "Mo", "Mo", "Mo"], "positions_angstrom": [[-7.421, 10.747, 16.544], [-5.851, 8.242, 16.535], [-4.488, 10.737, 16.553], [-4.283, 5.798, 16.478], [-2.899, 8.256, 16.502], [1.552, 5.894, 16.448], [-1.36, 5.844, 16.46], [2.941, 3.442, 16.434], [0.119, 3.44, 16.441], [-5.951, 13.277, 16.505], [1.374, 0.889, 16.441], [-5.813, 11.619, 14.308], [-4.356, 9.116, 14.313], [-7.251, 9.117, 14.317], [-2.868, 6.639, 14.288], [-1.452, 9.122, 14.301], [-1.394, 4.174, 14.267], [0.033, 6.654, 14.276], [0.028, 1.694, 14.258], [1.488, 4.184, 14.261], [-8.676, 11.636, 14.292], [2.878, 1.682, 14.276], [-7.222, 12.466, 13.168], [-5.796, 9.954, 13.189], [-4.355, 12.453, 13.182], [-4.332, 7.469, 13.174], [-2.907, 9.956, 13.186], [-2.861, 4.994, 13.146], [-1.436, 7.478, 13.16], [-1.414, 2.514, 13.127], [0.027, 5.003, 13.134], [4.318, 2.503, 13.146], [1.457, 2.512, 13.131], [-7.222, 10.787, 12.051], [-5.784, 8.3, 12.053], [-4.347, 10.788, 12.056], [-4.322, 5.822, 12.032], [-2.895, 8.308, 12.044], [1.458, 5.834, 12.013], [-1.431, 5.829, 12.021], [2.896, 3.33, 12.011], [0.021, 3.339, 12.008], [-5.77, 13.286, 12.038], [1.446, 0.825, 12.023], [-5.76, 11.639, 9.853], [-4.32, 9.145, 9.853], [-7.2, 9.145, 9.853], [-2.88, 6.651, 9.853], [-1.44, 9.145, 9.853], [-1.44, 4.157, 9.853], [0.0, 6.651, 9.853], [0.0, 1.663, 9.853], [1.44, 4.157, 9.853], [-8.64, 11.639, 9.853], [2.88, 1.663, 9.853], [-7.202, 10.81, 7.694], [-5.762, 8.315, 7.694], [-4.322, 10.81, 7.694], [-4.322, 5.821, 7.694], [-2.882, 8.315, 7.694], [1.438, 5.821, 7.694], [-1.442, 5.821, 7.694], [2.878, 3.327, 7.694], [-0.002, 3.327, 7.694], [-5.762, 13.304, 7.694], [1.438, 0.833, 7.694], [-7.202, 12.473, 6.545], [-5.762, 9.979, 6.545], [-4.322, 12.473, 6.545], [-4.322, 7.484, 6.545], [-2.882, 9.979, 6.545], [-2.882, 4.99, 6.545], [-1.442, 7.484, 6.545], [-1.442, 2.496, 6.545], [-0.002, 4.99, 6.545], [4.318, 2.496, 6.545], [1.438, 2.496, 6.545], [-5.762, 11.642, 5.5], [-4.322, 9.148, 5.5], [-7.202, 9.148, 5.5], [-2.882, 6.653, 5.5], [-1.442, 9.148, 5.5], [-1.442, 4.159, 5.5], [-0.002, 6.653, 5.5], [-0.002, 1.665, 5.5], [1.438, 4.159, 5.5], [-8.642, 11.642, 5.5], [2.878, 1.665, 5.5], [-4.741, 12.72, 18.783], [-1.731, 12.96, 18.806], [-6.524, 14.743, 18.754], [-3.454, 14.983, 18.76], [-8.297, 16.815, 18.685], [-5.272, 17.005, 18.711], [-9.918, 18.984, 18.684], [-6.959, 19.143, 18.677], [-11.5, 21.125, 18.727], [-8.547, 21.31, 18.7], [-13.13, 23.18, 18.799], [-10.146, 23.412, 18.764], [-3.304, 12.844, 21.057], [-4.613, 10.559, 21.061], [-5.009, 14.907, 21.027], [-6.316, 12.627, 21.045], [-6.713, 16.978, 20.997], [-8.024, 14.694, 21.012], [-8.379, 19.059, 20.981], [-9.711, 16.768, 20.983], [-10.024, 21.154, 21.009], [-11.361, 18.86, 20.991], [-11.688, 23.236, 21.052], [-13.011, 20.948, 21.032], [-4.819, 12.73, 23.323], [-1.819, 12.938, 23.323], [-6.499, 14.809, 23.323], [-3.499, 15.017, 23.323], [-8.179, 16.887, 23.323], [-5.179, 17.095, 23.323], [-9.859, 18.966, 23.323], [-6.859, 19.174, 23.323], [-11.539, 21.044, 23.323], [-8.539, 21.252, 23.323], [-13.219, 23.123, 23.323], [-10.219, 23.33, 23.323], [-3.319, 12.834, 25.546], [-4.639, 10.548, 25.546], [-4.999, 14.913, 25.546], [-6.319, 12.626, 25.546], [-6.679, 16.991, 25.546], [-7.999, 14.705, 25.546], [-8.359, 19.07, 25.546], [-9.679, 16.783, 25.546], [-10.039, 21.148, 25.546], [-11.359, 18.862, 25.546], [-11.719, 23.226, 25.546], [-13.039, 20.94, 25.546]]}, "structure_relaxed_by_DFT": {"cell_angstrom": [[4.32, 2.494, 0.0], [-10.08, 12.471, 0.0], [0.0, 0.0, 31.046]], "elements": ["Al", "Al", "Al", "Al", "Al", "Al", "Al", "Al", "Al", "Al", "Al", "V", "V", "V", "V", "V", "V", "V", "V", "V", "V", "V", "C", "C", "C", "C", "C", "C", "C", "C", "C", "C", "C", "V", "V", "V", "V", "V", "V", "V", "V", "V", "V", "V", "Al", "Al", "Al", "Al", "Al", "Al", "Al", "Al", "Al", "Al", "Al", "V", "V", "V", "V", "V", "V", "V", "V", "V", "V", "V", "C", "C", "C", "C", "C", "C", "C", "C", "C", "C", "C", "V", "V", "V", "V", "V", "V", "V", "V", "V", "V", "V", "Mo", "Mo", "Mo", "Mo", "Mo", "Mo", "Mo", "Mo", "Mo", "Mo", "Mo", "Mo", "Mo", "Mo", "Mo", "Mo", "Mo", "Mo", "Mo", "Mo", "Mo", "Mo", "Mo", "Mo", "Mo", "Mo", "Mo", "Mo", "Mo", "Mo", "Mo", "Mo", "Mo", "Mo", "Mo", "Mo", "Mo", "Mo", "Mo", "Mo", "Mo", "Mo", "Mo", "Mo", "Mo", "Mo", "Mo", "Mo"], "positions_angstrom": [[-7.434, 10.719, 16.472], [-5.876, 8.243, 16.445], [-4.512, 10.718, 16.468], [-4.296, 5.822, 16.409], [-2.923, 8.276, 16.426], [1.56, 5.916, 16.387], [-1.36, 5.87, 16.397], [2.952, 3.444, 16.361], [0.126, 3.452, 16.375], [-5.939, 13.262, 16.427], [1.394, 0.89, 16.371], [-5.794, 11.61, 14.261], [-4.35, 9.098, 14.268], [-7.24, 9.102, 14.27], [-2.868, 6.624, 14.247], [-1.451, 9.104, 14.259], [-1.392, 4.17, 14.226], [0.033, 6.643, 14.236], [0.041, 1.7, 14.22], [1.491, 4.187, 14.219], [-8.65, 11.64, 14.247], [2.901, 1.691, 14.231], [-7.206, 12.469, 13.138], [-5.788, 9.945, 13.156], [-4.343, 12.451, 13.152], [-4.329, 7.456, 13.139], [-2.902, 9.944, 13.151], [-2.858, 4.986, 13.11], [-1.433, 7.466, 13.124], [-1.404, 2.515, 13.095], [0.032, 4.999, 13.1], [4.335, 2.508, 13.116], [1.471, 2.516, 13.101], [-7.214, 10.788, 12.016], [-5.78, 8.294, 12.018], [-4.341, 10.785, 12.021], [-4.318, 5.814, 11.999], [-2.891, 8.3, 12.01], [1.465, 5.83, 11.982], [-1.425, 5.823, 11.989], [2.907, 3.335, 11.983], [0.03, 3.338, 11.979], [-5.76, 13.29, 12.006], [1.456, 0.831, 11.993], [-5.76, 11.639, 9.853], [-4.32, 9.145, 9.853], [-7.2, 9.145, 9.853], [-2.88, 6.651, 9.853], [-1.44, 9.145, 9.853], [-1.44, 4.157, 9.853], [0.0, 6.651, 9.853], [0.0, 1.663, 9.853], [1.44, 4.157, 9.853], [-8.64, 11.639, 9.853], [2.88, 1.663, 9.853], [-7.202, 10.81, 7.694], [-5.762, 8.315, 7.694], [-4.322, 10.81, 7.694], [-4.322, 5.821, 7.694], [-2.882, 8.315, 7.694], [1.438, 5.821, 7.694], [-1.442, 5.821, 7.694], [2.878, 3.327, 7.694], [-0.002, 3.327, 7.694], [-5.762, 13.304, 7.694], [1.438, 0.833, 7.694], [-7.202, 12.473, 6.545], [-5.762, 9.979, 6.545], [-4.322, 12.473, 6.545], [-4.322, 7.484, 6.545], [-2.882, 9.979, 6.545], [-2.882, 4.99, 6.545], [-1.442, 7.484, 6.545], [-1.442, 2.496, 6.545], [-0.002, 4.99, 6.545], [4.318, 2.496, 6.545], [1.438, 2.496, 6.545], [-5.762, 11.642, 5.5], [-4.322, 9.148, 5.5], [-7.202, 9.148, 5.5], [-2.882, 6.653, 5.5], [-1.442, 9.148, 5.5], [-1.442, 4.159, 5.5], [-0.002, 6.653, 5.5], [-0.002, 1.665, 5.5], [1.438, 4.159, 5.5], [-8.642, 11.642, 5.5], [2.878, 1.665, 5.5], [-4.789, 12.738, 18.759], [-1.766, 12.98, 18.752], [-6.564, 14.755, 18.708], [-3.512, 14.989, 18.738], [-8.283, 16.841, 18.66], [-5.277, 17.034, 18.677], [-9.92, 18.989, 18.657], [-6.948, 19.16, 18.654], [-11.533, 21.113, 18.678], [-8.567, 21.304, 18.665], [-13.164, 23.187, 18.721], [-10.184, 23.403, 18.696], [-3.325, 12.836, 20.992], [-4.63, 10.563, 20.984], [-5.034, 14.914, 20.967], [-6.342, 12.626, 20.985], [-6.716, 16.997, 20.942], [-8.037, 14.71, 20.952], [-8.383, 19.083, 20.93], [-9.711, 16.792, 20.934], [-10.043, 21.174, 20.94], [-11.374, 18.881, 20.933], [-11.706, 23.254, 20.968], [-13.032, 20.972, 20.952], [-4.831, 12.743, 23.223], [-1.831, 12.951, 23.223], [-6.511, 14.821, 23.223], [-3.511, 15.029, 23.223], [-8.191, 16.9, 23.223], [-5.191, 17.108, 23.223], [-9.871, 18.978, 23.223], [-6.871, 19.186, 23.223], [-11.551, 21.057, 23.223], [-8.551, 21.264, 23.223], [-13.231, 23.135, 23.223], [-10.231, 23.343, 23.223], [-3.331, 12.847, 25.446], [-4.651, 10.56, 25.446], [-5.011, 14.925, 25.446], [-6.331, 12.639, 25.446], [-6.691, 17.004, 25.446], [-8.011, 14.717, 25.446], [-8.371, 19.082, 25.446], [-9.691, 16.796, 25.446], [-10.051, 21.161, 25.446], [-11.371, 18.874, 25.446], [-11.731, 23.239, 25.446], [-13.051, 20.953, 25.446]]}, "notes_on_the_results": {"warnings": ["By PET-MAD's energies of known phases, these two would react, by 0.05 eV an atom. This is their contact before any new phase has grown."]}, "run_times": ["search of a film's placings with PET-MAD (136 atoms): 59 s on 16 vCPUs (AMD EPYC).", "r²SCAN+rVV10 relaxation of a slab, 5 runs (48 to 136 atoms): 27 to 243 s each on 16 vCPUs (AMD EPYC, Intel Xeon)."]}